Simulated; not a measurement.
{"formula": "PbUO4", "space_group": "Pbcm", "property": "spin–orbit splittings at the band edges", "method": {"name": "r²SCAN with spin–orbit coupling", "program": "dft", "known_error": "In our tests on 11 semiconductors with no atom heavier than tellurium, r²SCAN's split-off energies were typically 5% under the measured ones (in Carrier and Wei, arXiv:cond-mat/0403409), while its gaps are usually too narrow, and its spin splittings have had only one test against measurement (Sakano et al., arXiv:1205.3005)."}, "notes": ["The bands, and so the gap, were made self-consistent with spin–orbit coupling, with no atom moved.", "The crystal has an inversion, which with time reversal keeps every level twofold, so no band's spins are split.", "Coordinates of k are in the reciprocal axes of the conventional cell.", "The remaining notes are on the crystal's structure and ground state.", "Where empty 5f levels set the gap, that in r²SCAN can be far narrower than a hybrid functional's, and we haven't tested it against measurement.", "With spin–orbit coupling a gap in r²SCAN is usually too narrow, so it needn't be nearer the real one than the gap without."], "structure": {"cell": {"a": 5.586, "b": 7.98, "c": 8.248}, "sites": [["Pb", "4d", 0.4947, 0.2049, 0.25], ["U", "4a", 0, 0, 0], ["O", "4c", 0.8425, 0.25, 0], ["O", "4d", 0.1357, 0.0395, 0.25], ["O", "8e", 0.2963, 0.0863, 0.5782]], "relaxed_in": "r²SCAN", "starting_structure": "a calculated one from the Materials Project"}, "values": {"r²SCAN_gap_without_the_coupling_eV": 1.69, "r²SCAN_gap_with_the_coupling_eV": 1.38, "valence_top_at": "zone-boundary point k = (0.5, 0, 0)", "conduction_bottom_at": "Γ", "valence_spin_splitting_meV": 0, "valence_spin_splitting_coefficient_α_eV_Å": 0, "conduction_spin_splitting_meV": 0, "conduction_spin_splitting_coefficient_α_eV_Å": 0}, "ground_state": {"method": "r²SCAN", "program": "dft", "energy_above_hull_meV_per_atom": 0, "magnetic_order": "none"}, "notes_on_the_results": {"notes": ["Without the coupling, neither edge is a threefold level that lies clear of the other bands, so no split-off energy is given."]}, "run_times": {"this_property": ["r²SCAN+SOC single point with band energies (24 atoms, 24 k-points, with a search for the band edges over many further k-points): 7.5 min on 16 vCPUs (AMD EPYC)."]}}